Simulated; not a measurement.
{"material": "amorphous Al₀.₈Y₀.₂O₁.₅ on GaN", "family": "amorphous insulators on GaN and silicon carbide", "design": {"channel": "GaN", "host": "Al", "guest": "Y", "share": 0.2, "nitrogen": 0}, "what": "one periodic stack of amorphous Al₀.₈Y₀.₂O₁.₅ and GaN(0001), with two interfaces", "formula": "Al40Ga120Y10H18N120O84", "method": "Quenched from the melt with the learned potential PET-MAD, and partly relaxed in r²SCAN with the channel's inner planes held. The barriers use this stack's line-up, HSE06 edges for the channel, and dielectric-dependent PBE0 edges for the vibrating glass. The channel is two mirrored halves, whose backs are capped with hydrogen and face each other across a gap.", "check_against_measurements": {"summary": "Barriers for holes were compared with 18 photoemission values from three groups, mostly of simple oxides on GaN. A change of insulator within one group's values was 0.63 eV off, against 1.03 eV for predicting no change, but among the metal oxides alone it was hardly better than predicting no change. Barriers for electrons failed the same check (1.6 eV off, no better than no change), and oxynitrides, the interface's own dipole and the other properties are unchecked.", "properties": {"barrier for holes": {"bar": "missed, with an error in a change of 0.63 eV, where 0.5 was allowed and predicting no change gives 1.03", "least_change_taken_as_resolved": "0.65 eV"}}, "failed": {"barrier for electrons": "an error in a change of 1.63 eV, against a bar of 0.50 and 1.60 for predicting no change"}}, "known_limit": "Against 12 measured cases on GaN and SiC, ten of this method's conduction edges were within about 0.8 eV, as often high as low. MgO's was about 3 eV too low, and that of an oxide of Al and Ti 1.5 eV too high. So a change in the barrier for electrons between insulators was no better than predicting none.", "caveats": ["By our own rule, a cell is partly crystallised if its cations' strongest Bragg peak is over half a perfect crystal's. Glassy ones have 0.15 to 0.4 of it, and some lie between.", "The hybrid's gaps of these glasses can miss those of real films by about 2 eV either way. Silica's is 9.9 eV against a measured 8.9 (Afanas'ev and Stesmans, 2000), and MgO's barriers on GaN are 2.3 eV for holes and 0.1 for electrons, against a measured 1.2 and 2.8 (Supardan and colleagues, 2019)."], "against_photoemission": "This very pair wasn't compared. In the check's Al₂O₃ on GaN, the insulator's conduction edge over the channel's valence edge is 0.13 eV above the median of 3 series of measurements (whose values span 0.8 eV), and the barrier for holes is within 0.1 eV of the median of 2 series of measurements (whose values span 0.8 eV). This design may miss by another amount.", "quench_ps": 13.8, "partly_crystallised": false, "strongest_bragg_peak_of_the_cations": 0.197, "barriers_ev": {"electrons": 2.369, "holes": 1.369}, "r2scan_gap_at_one_k_point_ev": 1.985, "largest_force_left_ev_angstrom": 0.072, "structure_from_learned_potential": {"lattice_angstrom": [[9.567, 5.524, 0.0], [-9.567, 5.524, 0.0], [0.0, 0.0, 46.803]], "sites_fractional": [["Ga", 0.0024, 0.5037, 0.5995], ["Ga", 0.1753, 0.8346, 0.6012], ["Ga", 0.0006, 0.0057, 0.6031], ["Ga", 0.1691, 0.3357, 0.5987], ["Ga", 0.3403, 0.6693, 0.5972], ["Ga", 0.338, 0.171, 0.5994], ["Ga", 0.5005, 0.4978, 0.5982], ["Ga", 0.6686, 0.8321, 0.5991], ["Ga", 0.508, 0.006, 0.5959], ["Ga", 0.6695, 0.3294, 0.6009], ["Ga", 0.8286, 0.6623, 0.6019], ["Ga", 0.8407, 0.1748, 0.5985], ["N", 0.1712, 0.669, 0.5855], ["N", 0.3357, 0.0014, 0.5859], ["N", 0.1655, 0.1655, 0.5865], ["N", 0.3345, 0.4997, 0.5849], ["N", 0.5064, 0.8365, 0.5844], ["N", 0.5069, 0.3349, 0.5854], ["N", 0.6682, 0.6667, 0.5851], ["N", 0.8357, 0.0024, 0.5868], ["N", 0.6739, 0.17, 0.5842], ["N", 0.8332, 0.5004, 0.5864], ["N", 0.0024, 0.8351, 0.5906], ["N", 0.0048, 0.3395, 0.585], ["Ga", 0.1668, 0.6669, 0.544], ["Ga", 0.3328, 0.9999, 0.5441], ["Ga", 0.1659, 0.1659, 0.5446], ["Ga", 0.3334, 0.4996, 0.5435], ["Ga", 0.5013, 0.8335, 0.5432], ["Ga", 0.5016, 0.3335, 0.5441], ["Ga", 0.6671, 0.6665, 0.544], ["Ga", 0.8338, 0.0003, 0.5446], ["Ga", 0.6682, 0.1681, 0.5432], ["Ga", 0.8326, 0.4998, 0.5447], ["Ga", 0.0, 0.8336, 0.5458], ["Ga", 0.0007, 0.3346, 0.5437], ["N", 0.0, 0.5, 0.5303], ["N", 0.1667, 0.8333, 0.5303], ["N", 0.0, 0.0, 0.5303], ["N", 0.1667, 0.3333, 0.5303], ["N", 0.3333, 0.6667, 0.5303], ["N", 0.3333, 0.1667, 0.5303], ["N", 0.5, 0.5, 0.5303], ["N", 0.6667, 0.8333, 0.5303], ["N", 0.5, 0.0, 0.5303], ["N", 0.6667, 0.3333, 0.5303], ["N", 0.8333, 0.6667, 0.5303], ["N", 0.8333, 0.1667, 0.5303], ["Ga", 0.0, 0.5, 0.4885], ["Ga", 0.1667, 0.8333, 0.4885], ["Ga", 0.0, 0.0, 0.4885], ["Ga", 0.1667, 0.3333, 0.4885], ["Ga", 0.3333, 0.6667, 0.4885], ["Ga", 0.3333, 0.1667, 0.4885], ["Ga", 0.5, 0.5, 0.4885], ["Ga", 0.6667, 0.8333, 0.4885], ["Ga", 0.5, 0.0, 0.4885], ["Ga", 0.6667, 0.3333, 0.4885], ["Ga", 0.8333, 0.6667, 0.4885], ["Ga", 0.8333, 0.1667, 0.4885], ["N", 0.1667, 0.6667, 0.4748], ["N", 0.3333, 1.0, 0.4748], ["N", 0.1667, 0.1667, 0.4748], ["N", 0.3333, 0.5, 0.4748], ["N", 0.5, 0.8333, 0.4748], ["N", 0.5, 0.3333, 0.4748], ["N", 0.6667, 0.6667, 0.4748], ["N", 0.8333, 1.0, 0.4748], ["N", 0.6667, 0.1667, 0.4748], ["N", 0.8333, 0.5, 0.4748], ["N", 0.0, 0.8333, 0.4748], ["N", 1.0, 0.3333, 0.4748], ["Ga", 0.1667, 0.6667, 0.433], ["Ga", 0.3333, 1.0, 0.433], ["Ga", 0.1667, 0.1667, 0.433], ["Ga", 0.3333, 0.5, 0.433], ["Ga", 0.5, 0.8333, 0.433], ["Ga", 0.5, 0.3333, 0.433], ["Ga", 0.6667, 0.6667, 0.433], ["Ga", 0.8333, 1.0, 0.433], ["Ga", 0.6667, 0.1667, 0.433], ["Ga", 0.8333, 0.5, 0.433], ["Ga", 0.0, 0.8333, 0.433], ["Ga", 1.0, 0.3333, 0.433], ["N", 0.0, 0.5, 0.4193], ["N", 0.1667, 0.8333, 0.4193], ["N", 0.0, 0.0, 0.4193], ["N", 0.1667, 0.3333, 0.4193], ["N", 0.3333, 0.6667, 0.4193], ["N", 0.3333, 0.1667, 0.4193], ["N", 0.5, 0.5, 0.4193], ["N", 0.6667, 0.8333, 0.4193], ["N", 0.5, 0.0, 0.4193], ["N", 0.6667, 0.3333, 0.4193], ["N", 0.8333, 0.6667, 0.4193], ["N", 0.8333, 0.1667, 0.4193], ["Ga", 0.0, 0.5, 0.3775], ["Ga", 0.1667, 0.8333, 0.3775], ["Ga", 0.0, 0.0, 0.3775], ["Ga", 0.1667, 0.3333, 0.3775], ["Ga", 0.3333, 0.6667, 0.3775], ["Ga", 0.3333, 0.1667, 0.3775], ["Ga", 0.5, 0.5, 0.3775], ["Ga", 0.6667, 0.8333, 0.3775], ["Ga", 0.5, 0.0, 0.3775], ["Ga", 0.6667, 0.3333, 0.3775], ["Ga", 0.8333, 0.6667, 0.3775], ["Ga", 0.8333, 0.1667, 0.3775], ["N", 0.1667, 0.6667, 0.3638], ["N", 0.3333, 1.0, 0.3638], ["N", 0.1667, 0.1667, 0.3638], ["N", 0.3333, 0.5, 0.3638], ["N", 0.5, 0.8333, 0.3638], ["N", 0.5, 0.3333, 0.3638], ["N", 0.6667, 0.6667, 0.3638], ["N", 0.8333, 1.0, 0.3638], ["N", 0.6667, 0.1667, 0.3638], ["N", 0.8333, 0.5, 0.3638], ["N", 0.0, 0.8333, 0.3638], ["N", 1.0, 0.3333, 0.3638], ["H", 0.3333, 1.0, 0.342], ["H", 0.1667, 0.1667, 0.342], ["H", 0.3333, 0.5, 0.342], ["H", 0.5, 0.8333, 0.342], ["H", 0.6667, 0.6667, 0.342], ["H", 0.6667, 0.1667, 0.342], ["H", 0.8333, 0.5, 0.342], ["H", 0.0, 0.8333, 0.342], ["H", 1.0, 0.3333, 0.342], ["Ga", 0.0066, 0.504, 0.0012], ["Ga", 0.1764, 0.832, 0.9977], ["Ga", 0.004, 0.9978, 0.0017], ["Ga", 0.1675, 0.3322, 0.0023], ["Ga", 0.3421, 0.6653, 0.0001], ["Ga", 0.3363, 0.1686, 0.0028], ["Ga", 0.5067, 0.4998, 0.0005], ["Ga", 0.6693, 0.8323, 0.9957], ["Ga", 0.5098, 0.9978, 1.0], ["Ga", 0.6677, 0.3297, 0.9992], ["Ga", 0.8316, 0.6588, 0.0011], ["Ga", 0.8348, 0.1675, 0.0017], ["N", 0.1767, 0.6713, 0.0135], ["N", 0.3386, 0.9991, 0.012], ["N", 0.1671, 0.1645, 0.015], ["N", 0.3369, 0.4946, 0.0141], ["N", 0.5089, 0.8328, 0.0142], ["N", 0.5047, 0.3337, 0.0144], ["N", 0.6714, 0.6709, 0.0135], ["N", 0.8342, 0.9965, 0.0118], ["N", 0.6696, 0.1685, 0.0144], ["N", 0.8338, 0.4948, 0.0138], ["N", 0.0053, 0.8284, 0.0123], ["N", 0.0025, 0.3337, 0.0152], ["Ga", 0.1686, 0.6679, 0.0553], ["Ga", 0.334, 0.9988, 0.0549], ["Ga", 0.1666, 0.1668, 0.0564], ["Ga", 0.3341, 0.4996, 0.0556], ["Ga", 0.5019, 0.8332, 0.0552], ["Ga", 0.5015, 0.3343, 0.0559], ["Ga", 0.6671, 0.6684, 0.0552], ["Ga", 0.8319, 0.9983, 0.0549], ["Ga", 0.6667, 0.1674, 0.0557], ["Ga", 0.8329, 0.4985, 0.0555], ["Ga", 0.0012, 0.8321, 0.0551], ["Ga", 0.0002, 0.3335, 0.0562], ["N", 0.0, 0.5, 0.0692], ["N", 0.1667, 0.8333, 0.0692], ["N", 0.0, 0.0, 0.0692], ["N", 0.1667, 0.3333, 0.0692], ["N", 0.3333, 0.6667, 0.0692], ["N", 0.3333, 0.1667, 0.0692], ["N", 0.5, 0.5, 0.0692], ["N", 0.6667, 0.8333, 0.0692], ["N", 0.5, 0.0, 0.0692], ["N", 0.6667, 0.3333, 0.0692], ["N", 0.8333, 0.6667, 0.0692], ["N", 0.8333, 0.1667, 0.0692], ["Ga", 0.0, 0.5, 0.111], ["Ga", 0.1667, 0.8333, 0.111], ["Ga", 0.0, 0.0, 0.111], ["Ga", 0.1667, 0.3333, 0.111], ["Ga", 0.3333, 0.6667, 0.111], ["Ga", 0.3333, 0.1667, 0.111], ["Ga", 0.5, 0.5, 0.111], ["Ga", 0.6667, 0.8333, 0.111], ["Ga", 0.5, 0.0, 0.111], ["Ga", 0.6667, 0.3333, 0.111], ["Ga", 0.8333, 0.6667, 0.111], ["Ga", 0.8333, 0.1667, 0.111], ["N", 0.1667, 0.6667, 0.1247], ["N", 0.3333, 1.0, 0.1247], ["N", 0.1667, 0.1667, 0.1247], ["N", 0.3333, 0.5, 0.1247], ["N", 0.5, 0.8333, 0.1247], ["N", 0.5, 0.3333, 0.1247], ["N", 0.6667, 0.6667, 0.1247], ["N", 0.8333, 1.0, 0.1247], ["N", 0.6667, 0.1667, 0.1247], ["N", 0.8333, 0.5, 0.1247], ["N", 0.0, 0.8333, 0.1247], ["N", 1.0, 0.3333, 0.1247], ["Ga", 0.1667, 0.6667, 0.1665], ["Ga", 0.3333, 1.0, 0.1665], ["Ga", 0.1667, 0.1667, 0.1665], ["Ga", 0.3333, 0.5, 0.1665], ["Ga", 0.5, 0.8333, 0.1665], ["Ga", 0.5, 0.3333, 0.1665], ["Ga", 0.6667, 0.6667, 0.1665], ["Ga", 0.8333, 1.0, 0.1665], ["Ga", 0.6667, 0.1667, 0.1665], ["Ga", 0.8333, 0.5, 0.1665], ["Ga", 0.0, 0.8333, 0.1665], ["Ga", 1.0, 0.3333, 0.1665], ["N", 0.0, 0.5, 0.1802], ["N", 0.1667, 0.8333, 0.1802], ["N", 0.0, 0.0, 0.1802], ["N", 0.1667, 0.3333, 0.1802], ["N", 0.3333, 0.6667, 0.1802], ["N", 0.3333, 0.1667, 0.1802], ["N", 0.5, 0.5, 0.1802], ["N", 0.6667, 0.8333, 0.1802], ["N", 0.5, 0.0, 0.1802], ["N", 0.6667, 0.3333, 0.1802], ["N", 0.8333, 0.6667, 0.1802], ["N", 0.8333, 0.1667, 0.1802], ["Ga", 0.0, 0.5, 0.222], ["Ga", 0.1667, 0.8333, 0.222], ["Ga", 0.0, 0.0, 0.222], ["Ga", 0.1667, 0.3333, 0.222], ["Ga", 0.3333, 0.6667, 0.222], ["Ga", 0.3333, 0.1667, 0.222], ["Ga", 0.5, 0.5, 0.222], ["Ga", 0.6667, 0.8333, 0.222], ["Ga", 0.5, 0.0, 0.222], ["Ga", 0.6667, 0.3333, 0.222], ["Ga", 0.8333, 0.6667, 0.222], ["Ga", 0.8333, 0.1667, 0.222], ["N", 0.1667, 0.6667, 0.2356], ["N", 0.3333, 1.0, 0.2356], ["N", 0.1667, 0.1667, 0.2356], ["N", 0.3333, 0.5, 0.2356], ["N", 0.5, 0.8333, 0.2356], ["N", 0.5, 0.3333, 0.2356], ["N", 0.6667, 0.6667, 0.2356], ["N", 0.8333, 1.0, 0.2356], ["N", 0.6667, 0.1667, 0.2356], ["N", 0.8333, 0.5, 0.2356], ["N", 0.0, 0.8333, 0.2356], ["N", 1.0, 0.3333, 0.2356], ["H", 0.3333, 1.0, 0.2574], ["H", 0.1667, 0.1667, 0.2574], ["H", 0.3333, 0.5, 0.2574], ["H", 0.5, 0.8333, 0.2574], ["H", 0.6667, 0.6667, 0.2574], ["H", 0.6667, 0.1667, 0.2574], ["H", 0.8333, 0.5, 0.2574], ["H", 0.0, 0.8333, 0.2574], ["H", 1.0, 0.3333, 0.2574], ["Al", 0.7671, 0.4965, 0.7542], ["Al", 0.014, 0.4473, 0.7777], ["Al", 0.2452, 0.7438, 0.7928], ["O", 0.0424, 0.1314, 0.7455], ["O", 0.5915, 0.3938, 0.6828], ["O", 0.4164, 0.8829, 0.6861], ["O", 0.7832, 0.1368, 0.7311], ["O", 0.4501, 0.3889, 0.8682], ["O", 0.8684, 0.8417, 0.7547], ["O", 0.5575, 0.5286, 0.9618], ["O", 0.9353, 0.313, 0.9162], ["O", 0.4872, 0.5072, 0.6371], ["O", 0.3337, 0.5848, 0.8436], ["Al", 0.2612, 0.8709, 0.9205], ["Al", 0.5312, 0.4686, 0.7088], ["Al", 0.9458, 0.684, 0.8904], ["Al", 0.4655, 0.2244, 0.9402], ["O", 0.4279, 0.211, 0.7955], ["O", 0.926, 0.3796, 0.8098], ["O", 0.1852, 0.2549, 0.8354], ["Al", 0.1161, 0.0771, 0.8285], ["O", 0.6312, 0.7902, 0.7427], ["Al", 0.7319, 0.8509, 0.775], ["Y", 0.4752, 0.7339, 0.8805], ["Al", 0.5143, 0.6492, 0.9458], ["O", 0.1598, 0.8282, 0.9543], ["O", 0.6938, 0.7904, 0.8905], ["O", 0.8611, 0.3998, 0.7061], ["Al", 0.7562, 0.7541, 0.7242], ["O", 0.4455, 0.0039, 0.7348], ["O", 0.9985, 0.5331, 0.6378], ["O", 0.7654, 0.5456, 0.9047], ["O", 0.2983, 0.924, 0.7895], ["O", 0.1791, 0.9924, 0.7432], ["Al", 0.8128, 0.1351, 0.9281], ["Al", 0.0083, 0.2096, 0.6558], ["Al", 0.035, 0.9842, 0.7618], ["O", 0.1555, 0.3415, 0.6382], ["O", 0.9561, 0.7581, 0.8563], ["O", 0.6814, 0.2921, 0.6391], ["O", 0.2374, 0.0134, 0.8392], ["Al", 0.6837, 0.1379, 0.6549], ["O", 0.3906, 0.6652, 0.964], ["O", 0.1349, 0.3001, 0.962], ["O", 0.6815, 0.5654, 0.8457], ["O", 0.9733, 0.0371, 0.6436], ["Al", 0.1139, 0.6659, 0.6608], ["O", 0.8439, 0.652, 0.9614], ["O", 0.6866, 0.8079, 0.6386], ["O", 0.0021, 0.6684, 0.6867], ["O", 0.7258, 0.0167, 0.674], ["Al", 0.865, 0.3689, 0.8872], ["Al", 0.9673, 0.2191, 0.7281], ["O", 0.2088, 0.7358, 0.7542], ["O", 0.4519, 0.572, 0.9127], ["O", 0.0374, 0.9885, 0.7982], ["O", 0.859, 0.2034, 0.6384], ["O", 0.9193, 0.2831, 0.862], ["O", 0.5625, 0.0005, 0.9637], ["O", 0.5584, 0.6253, 0.6894], ["O", 0.9806, 0.0179, 0.8544], ["O", 0.198, 0.5984, 0.6831], ["Al", 0.5659, 0.9134, 0.8134], ["O", 0.8206, 0.8519, 0.6938], ["O", 0.0409, 0.2293, 0.6931], ["O", 0.6925, 0.7312, 0.8029], ["O", 0.9361, 0.5409, 0.7626], ["O", 0.1758, 0.728, 0.8301], ["Y", 0.0508, 0.1965, 0.8813], ["Al", 0.3671, 0.3909, 0.9017], ["Al", 0.634, 0.4454, 0.8751], ["Y", 0.8099, 0.4796, 0.6674], ["O", 0.223, 0.2202, 0.9138], ["O", 0.7788, 0.6284, 0.6408], ["Al", 0.7228, 0.2511, 0.7202], ["Y", 0.0681, 0.5791, 0.7207], ["Y", 0.226, 0.1909, 0.7177], ["O", 0.5302, 0.0497, 0.8237], ["O", 0.4239, 0.769, 0.7963], ["O", 0.6863, 0.8104, 0.9519], ["Al", 0.0134, 0.3556, 0.9508], ["O", 0.8577, 0.1994, 0.9631], ["O", 0.7062, 0.3311, 0.8687], ["O", 0.6363, 0.3299, 0.9591], ["O", 0.6547, 0.471, 0.7838], ["O", 0.5307, 0.0052, 0.6355], ["O", 0.3961, 0.8303, 0.9127], ["Al", 0.8127, 0.9295, 0.6627], ["O", 0.4318, 0.355, 0.7394], ["O", 0.3273, 0.1964, 0.9638], ["Al", 0.2839, 0.9205, 0.7521], ["Y", 0.6112, 0.9336, 0.714], ["O", 0.6554, 0.3099, 0.7476], ["Al", 0.6349, 0.6405, 0.6543], ["Al", 0.514, 0.314, 0.7671], ["O", 0.3437, 0.1233, 0.6907], ["Al", 0.3929, 0.8511, 0.6499], ["O", 0.3489, 0.1919, 0.6368], ["Al", 0.9932, 0.8147, 0.9502], ["Al", 0.1648, 0.165, 0.9481], ["Al", 0.3319, 0.4103, 0.8459], ["Al", 0.8031, 0.8652, 0.9192], ["O", 0.5173, 0.3661, 0.917], ["O", 0.0445, 0.3825, 0.7462], ["O", 0.2216, 0.822, 0.6405], ["O", 0.3992, 0.054, 0.9265], ["O", 0.3761, 0.6962, 0.6362], ["Al", 0.3632, 0.596, 0.8061], ["O", 0.9871, 0.5454, 0.8813], ["O", 0.902, 0.0495, 0.918], ["Y", 0.792, 0.8175, 0.8464], ["O", 0.0381, 0.9918, 0.9621], ["Y", 0.7473, 0.2242, 0.8317], ["Y", 0.0969, 0.5043, 0.8444], ["Al", 0.6173, 0.5541, 0.8109], ["Al", 0.1386, 0.8365, 0.8521], ["Al", 0.4265, 0.2749, 0.6672], ["O", 0.0351, 0.5075, 0.9634], ["O", 0.6035, 0.8608, 0.8456], ["O", 0.7098, 0.5756, 0.7281], ["Al", 0.4334, 0.0406, 0.6988], ["O", 0.7167, 0.9845, 0.7924], ["O", 0.6672, 0.0841, 0.9083], ["Al", 0.6788, 0.4969, 0.9401], ["O", 0.2328, 0.4071, 0.8801], ["O", 0.6139, 0.1534, 0.6909], ["O", 0.4319, 0.4842, 0.8103], ["O", 0.3525, 0.3625, 0.6883], ["O", 0.1526, 0.8163, 0.8909], ["Y", 0.3169, 0.5116, 0.6647], ["Al", 0.521, 0.9908, 0.9284], ["O", 0.9342, 0.8125, 0.9158], ["O", 0.1869, 0.5484, 0.795], ["Al", 0.3792, 0.06, 0.8136]]}, "structure_after_r2scan": {"lattice_angstrom": [[9.567, 5.524, 0.0], [-9.567, 5.524, 0.0], [0.0, 0.0, 46.803]], "sites_fractional": [["Ga", 0.997, 0.5038, 0.5996], ["Ga", 0.1689, 0.8339, 0.6011], ["Ga", 0.9948, 0.0058, 0.6037], ["Ga", 0.1639, 0.3355, 0.5993], ["Ga", 0.3355, 0.6693, 0.5975], ["Ga", 0.3336, 0.1708, 0.5997], ["Ga", 0.4949, 0.4977, 0.5984], ["Ga", 0.6642, 0.8319, 0.5992], ["Ga", 0.503, 0.0048, 0.5961], ["Ga", 0.6642, 0.3287, 0.6008], ["Ga", 0.8216, 0.6609, 0.602], ["Ga", 0.8344, 0.1739, 0.5988], ["N", 0.1665, 0.6688, 0.5855], ["N", 0.3311, 0.001, 0.586], ["N", 0.1609, 0.1654, 0.5869], ["N", 0.329, 0.4994, 0.585], ["N", 0.5022, 0.8359, 0.5845], ["N", 0.5022, 0.335, 0.5855], ["N", 0.663, 0.6666, 0.5851], ["N", 0.8312, 0.0023, 0.5868], ["N", 0.6686, 0.1691, 0.5843], ["N", 0.8279, 0.5, 0.5863], ["N", 0.9965, 0.8347, 0.5908], ["N", 0.9995, 0.3388, 0.5853], ["Ga", 0.1662, 0.6668, 0.5441], ["Ga", 0.3323, 0.0, 0.5442], ["Ga", 0.1653, 0.166, 0.5449], ["Ga", 0.3326, 0.4996, 0.5437], ["Ga", 0.5009, 0.8335, 0.5434], ["Ga", 0.5011, 0.3338, 0.5443], ["Ga", 0.6665, 0.6665, 0.5441], ["Ga", 0.8333, 0.0003, 0.5447], ["Ga", 0.6677, 0.1679, 0.5433], ["Ga", 0.832, 0.4998, 0.5448], ["Ga", 0.9991, 0.8336, 0.5459], ["Ga", 0.0002, 0.3346, 0.544], ["N", 0.0, 0.5, 0.5303], ["N", 0.1667, 0.8333, 0.5303], ["N", 0.0, 0.0, 0.5303], ["N", 0.1667, 0.3333, 0.5303], ["N", 0.3333, 0.6667, 0.5303], ["N", 0.3333, 0.1667, 0.5303], ["N", 0.5, 0.5, 0.5303], ["N", 0.6667, 0.8333, 0.5303], ["N", 0.5, 0.0, 0.5303], ["N", 0.6667, 0.3333, 0.5303], ["N", 0.8333, 0.6667, 0.5303], ["N", 0.8333, 0.1667, 0.5303], ["Ga", 0.0, 0.5, 0.4885], ["Ga", 0.1667, 0.8333, 0.4885], ["Ga", 0.0, 0.0, 0.4885], ["Ga", 0.1667, 0.3333, 0.4885], ["Ga", 0.3333, 0.6667, 0.4885], ["Ga", 0.3333, 0.1667, 0.4885], ["Ga", 0.5, 0.5, 0.4885], ["Ga", 0.6667, 0.8333, 0.4885], ["Ga", 0.5, 0.0, 0.4885], ["Ga", 0.6667, 0.3333, 0.4885], ["Ga", 0.8333, 0.6667, 0.4885], ["Ga", 0.8333, 0.1667, 0.4885], ["N", 0.1667, 0.6667, 0.4748], ["N", 0.3333, 1.0, 0.4748], ["N", 0.1667, 0.1667, 0.4748], ["N", 0.3333, 0.5, 0.4748], ["N", 0.5, 0.8333, 0.4748], ["N", 0.5, 0.3333, 0.4748], ["N", 0.6667, 0.6667, 0.4748], ["N", 0.8333, 1.0, 0.4748], ["N", 0.6667, 0.1667, 0.4748], ["N", 0.8333, 0.5, 0.4748], ["N", 0.0, 0.8333, 0.4748], ["N", 1.0, 0.3333, 0.4748], ["Ga", 0.1667, 0.6667, 0.433], ["Ga", 0.3333, 1.0, 0.433], ["Ga", 0.1667, 0.1667, 0.433], ["Ga", 0.3333, 0.5, 0.433], ["Ga", 0.5, 0.8333, 0.433], ["Ga", 0.5, 0.3333, 0.433], ["Ga", 0.6667, 0.6667, 0.433], ["Ga", 0.8333, 1.0, 0.433], ["Ga", 0.6667, 0.1667, 0.433], ["Ga", 0.8333, 0.5, 0.433], ["Ga", 0.0, 0.8333, 0.433], ["Ga", 1.0, 0.3333, 0.433], ["N", 0.0, 0.5, 0.4193], ["N", 0.1667, 0.8333, 0.4193], ["N", 0.0, 0.0, 0.4193], ["N", 0.1667, 0.3333, 0.4193], ["N", 0.3333, 0.6667, 0.4193], ["N", 0.3333, 0.1667, 0.4193], ["N", 0.5, 0.5, 0.4193], ["N", 0.6667, 0.8333, 0.4193], ["N", 0.5, 0.0, 0.4193], ["N", 0.6667, 0.3333, 0.4193], ["N", 0.8333, 0.6667, 0.4193], ["N", 0.8333, 0.1667, 0.4193], ["Ga", 0.0, 0.5, 0.3775], ["Ga", 0.1667, 0.8333, 0.3775], ["Ga", 0.0, 0.0, 0.3775], ["Ga", 0.1667, 0.3333, 0.3775], ["Ga", 0.3333, 0.6667, 0.3775], ["Ga", 0.3333, 0.1667, 0.3775], ["Ga", 0.5, 0.5, 0.3775], ["Ga", 0.6667, 0.8333, 0.3775], ["Ga", 0.5, 0.0, 0.3775], ["Ga", 0.6667, 0.3333, 0.3775], ["Ga", 0.8333, 0.6667, 0.3775], ["Ga", 0.8333, 0.1667, 0.3775], ["N", 0.1667, 0.6667, 0.3638], ["N", 0.3333, 1.0, 0.3638], ["N", 0.1667, 0.1667, 0.3638], ["N", 0.3333, 0.5, 0.3638], ["N", 0.5, 0.8333, 0.3638], ["N", 0.5, 0.3333, 0.3638], ["N", 0.6667, 0.6667, 0.3638], ["N", 0.8333, 1.0, 0.3638], ["N", 0.6667, 0.1667, 0.3638], ["N", 0.8333, 0.5, 0.3638], ["N", 0.0, 0.8333, 0.3638], ["N", 1.0, 0.3333, 0.3638], ["H", 0.3333, 1.0, 0.342], ["H", 0.1667, 0.1667, 0.342], ["H", 0.3333, 0.5, 0.342], ["H", 0.5, 0.8333, 0.342], ["H", 0.6667, 0.6667, 0.342], ["H", 0.6667, 0.1667, 0.342], ["H", 0.8333, 0.5, 0.342], ["H", 0.0, 0.8333, 0.342], ["H", 1.0, 0.3333, 0.342], ["Ga", 0.0051, 0.5035, 0.0005], ["Ga", 0.1717, 0.8311, 0.9967], ["Ga", 0.0002, 0.9964, 0.0021], ["Ga", 0.1654, 0.3326, 0.002], ["Ga", 0.3364, 0.6662, 0.9998], ["Ga", 0.333, 0.1672, 0.0027], ["Ga", 0.5029, 0.4985, 0.0014], ["Ga", 0.6681, 0.8288, 0.9958], ["Ga", 0.516, 0.9995, 0.9958], ["Ga", 0.6639, 0.3291, 0.9985], ["Ga", 0.8285, 0.6567, 0.0011], ["Ga", 0.8369, 0.1713, 0.0031], ["N", 0.1728, 0.672, 0.0136], ["N", 0.3406, 0.9982, 0.01], ["N", 0.1643, 0.1638, 0.0151], ["N", 0.3346, 0.4966, 0.0139], ["N", 0.5083, 0.8352, 0.0127], ["N", 0.5017, 0.3323, 0.0146], ["N", 0.6692, 0.6686, 0.0141], ["N", 0.8318, 0.9967, 0.0122], ["N", 0.6659, 0.1668, 0.0137], ["N", 0.8313, 0.4927, 0.0135], ["N", 0.0025, 0.8275, 0.0125], ["N", 0.004, 0.3367, 0.016], ["Ga", 0.1679, 0.6679, 0.0551], ["Ga", 0.3348, 0.9982, 0.0541], ["Ga", 0.1662, 0.1669, 0.0564], ["Ga", 0.3335, 0.4999, 0.0555], ["Ga", 0.5021, 0.8345, 0.0544], ["Ga", 0.5012, 0.334, 0.0559], ["Ga", 0.6671, 0.6682, 0.0554], ["Ga", 0.8316, 0.9982, 0.055], ["Ga", 0.6651, 0.1667, 0.0552], ["Ga", 0.8327, 0.4981, 0.0552], ["Ga", 0.0009, 0.8317, 0.0551], ["Ga", 0.0009, 0.3345, 0.0565], ["N", 0.0, 0.5, 0.0692], ["N", 0.1667, 0.8333, 0.0692], ["N", 0.0, 0.0, 0.0692], ["N", 0.1667, 0.3333, 0.0692], ["N", 0.3333, 0.6667, 0.0692], ["N", 0.3333, 0.1667, 0.0692], ["N", 0.5, 0.5, 0.0692], ["N", 0.6667, 0.8333, 0.0692], ["N", 0.5, 0.0, 0.0692], ["N", 0.6667, 0.3333, 0.0692], ["N", 0.8333, 0.6667, 0.0692], ["N", 0.8333, 0.1667, 0.0692], ["Ga", 0.0, 0.5, 0.111], ["Ga", 0.1667, 0.8333, 0.111], ["Ga", 0.0, 0.0, 0.111], ["Ga", 0.1667, 0.3333, 0.111], ["Ga", 0.3333, 0.6667, 0.111], ["Ga", 0.3333, 0.1667, 0.111], ["Ga", 0.5, 0.5, 0.111], ["Ga", 0.6667, 0.8333, 0.111], ["Ga", 0.5, 0.0, 0.111], ["Ga", 0.6667, 0.3333, 0.111], ["Ga", 0.8333, 0.6667, 0.111], ["Ga", 0.8333, 0.1667, 0.111], ["N", 0.1667, 0.6667, 0.1247], ["N", 0.3333, 1.0, 0.1247], ["N", 0.1667, 0.1667, 0.1247], ["N", 0.3333, 0.5, 0.1247], ["N", 0.5, 0.8333, 0.1247], ["N", 0.5, 0.3333, 0.1247], ["N", 0.6667, 0.6667, 0.1247], ["N", 0.8333, 1.0, 0.1247], ["N", 0.6667, 0.1667, 0.1247], ["N", 0.8333, 0.5, 0.1247], ["N", 0.0, 0.8333, 0.1247], ["N", 1.0, 0.3333, 0.1247], ["Ga", 0.1667, 0.6667, 0.1665], ["Ga", 0.3333, 1.0, 0.1665], ["Ga", 0.1667, 0.1667, 0.1665], ["Ga", 0.3333, 0.5, 0.1665], ["Ga", 0.5, 0.8333, 0.1665], ["Ga", 0.5, 0.3333, 0.1665], ["Ga", 0.6667, 0.6667, 0.1665], ["Ga", 0.8333, 1.0, 0.1665], ["Ga", 0.6667, 0.1667, 0.1665], ["Ga", 0.8333, 0.5, 0.1665], ["Ga", 0.0, 0.8333, 0.1665], ["Ga", 1.0, 0.3333, 0.1665], ["N", 0.0, 0.5, 0.1802], ["N", 0.1667, 0.8333, 0.1802], ["N", 0.0, 0.0, 0.1802], ["N", 0.1667, 0.3333, 0.1802], ["N", 0.3333, 0.6667, 0.1802], ["N", 0.3333, 0.1667, 0.1802], ["N", 0.5, 0.5, 0.1802], ["N", 0.6667, 0.8333, 0.1802], ["N", 0.5, 0.0, 0.1802], ["N", 0.6667, 0.3333, 0.1802], ["N", 0.8333, 0.6667, 0.1802], ["N", 0.8333, 0.1667, 0.1802], ["Ga", 0.0, 0.5, 0.222], ["Ga", 0.1667, 0.8333, 0.222], ["Ga", 0.0, 0.0, 0.222], ["Ga", 0.1667, 0.3333, 0.222], ["Ga", 0.3333, 0.6667, 0.222], ["Ga", 0.3333, 0.1667, 0.222], ["Ga", 0.5, 0.5, 0.222], ["Ga", 0.6667, 0.8333, 0.222], ["Ga", 0.5, 0.0, 0.222], ["Ga", 0.6667, 0.3333, 0.222], ["Ga", 0.8333, 0.6667, 0.222], ["Ga", 0.8333, 0.1667, 0.222], ["N", 0.1667, 0.6667, 0.2356], ["N", 0.3333, 1.0, 0.2356], ["N", 0.1667, 0.1667, 0.2356], ["N", 0.3333, 0.5, 0.2356], ["N", 0.5, 0.8333, 0.2356], ["N", 0.5, 0.3333, 0.2356], ["N", 0.6667, 0.6667, 0.2356], ["N", 0.8333, 1.0, 0.2356], ["N", 0.6667, 0.1667, 0.2356], ["N", 0.8333, 0.5, 0.2356], ["N", 0.0, 0.8333, 0.2356], ["N", 1.0, 0.3333, 0.2356], ["H", 0.3333, 1.0, 0.2574], ["H", 0.1667, 0.1667, 0.2574], ["H", 0.3333, 0.5, 0.2574], ["H", 0.5, 0.8333, 0.2574], ["H", 0.6667, 0.6667, 0.2574], ["H", 0.6667, 0.1667, 0.2574], ["H", 0.8333, 0.5, 0.2574], ["H", 0.0, 0.8333, 0.2574], ["H", 1.0, 0.3333, 0.2574], ["Al", 0.74, 0.5003, 0.756], ["Al", 0.9789, 0.4428, 0.7778], ["Al", 0.2088, 0.7383, 0.7937], ["O", 0.0197, 0.1327, 0.746], ["O", 0.5746, 0.3954, 0.6833], ["O", 0.3989, 0.8852, 0.6865], ["O", 0.7615, 0.1391, 0.732], ["O", 0.4128, 0.3809, 0.8688], ["O", 0.8454, 0.8457, 0.7562], ["O", 0.5358, 0.5225, 0.9624], ["O", 0.9217, 0.3038, 0.9166], ["O", 0.4738, 0.5096, 0.6369], ["O", 0.2776, 0.5645, 0.8447], ["Al", 0.2432, 0.8659, 0.9202], ["Al", 0.5119, 0.4684, 0.7095], ["Al", 0.9077, 0.6655, 0.8914], ["Al", 0.4476, 0.2224, 0.9403], ["O", 0.4172, 0.2058, 0.7975], ["O", 0.8833, 0.3734, 0.809], ["O", 0.1425, 0.2457, 0.8374], ["Al", 0.0781, 0.0685, 0.8314], ["O", 0.6102, 0.7935, 0.7434], ["Al", 0.7049, 0.8504, 0.7768], ["Y", 0.4303, 0.7048, 0.8814], ["Al", 0.4911, 0.6428, 0.9466], ["O", 0.1438, 0.8255, 0.954], ["O", 0.654, 0.7797, 0.8935], ["O", 0.8432, 0.3969, 0.7053], ["Al", 0.7368, 0.7583, 0.7257], ["O", 0.4218, 0.0045, 0.7357], ["O", 0.9862, 0.5359, 0.6376], ["O", 0.7277, 0.5442, 0.905], ["O", 0.267, 0.9204, 0.7908], ["O", 0.1569, 0.9957, 0.7447], ["Al", 0.7779, 0.1364, 0.9338], ["Al", 0.9963, 0.2108, 0.6562], ["Al", 0.0125, 0.9881, 0.7634], ["O", 0.145, 0.3414, 0.6386], ["O", 0.9224, 0.747, 0.8582], ["O", 0.6716, 0.2915, 0.6392], ["O", 0.2025, 0.0062, 0.841], ["Al", 0.6705, 0.1377, 0.6557], ["O", 0.3699, 0.6719, 0.9627], ["O", 0.1269, 0.2991, 0.9622], ["O", 0.6438, 0.5612, 0.847], ["O", 0.9602, 0.0372, 0.644], ["Al", 0.099, 0.6671, 0.6611], ["O", 0.8296, 0.6479, 0.9614], ["O", 0.6764, 0.8096, 0.6389], ["O", 0.985, 0.6693, 0.6864], ["O", 0.7107, 0.017, 0.6752], ["Al", 0.8085, 0.3305, 0.8894], ["Al", 0.9456, 0.2204, 0.7286], ["O", 0.1832, 0.7372, 0.7545], ["O", 0.4185, 0.5555, 0.9149], ["O", 0.011, 0.9922, 0.7997], ["O", 0.8459, 0.2004, 0.6386], ["O", 0.8709, 0.2639, 0.8614], ["O", 0.5829, 0.0187, 0.9576], ["O", 0.5353, 0.6224, 0.689], ["O", 0.9429, 0.0062, 0.8573], ["O", 0.1814, 0.5991, 0.6835], ["Al", 0.5276, 0.8979, 0.816], ["O", 0.8011, 0.8451, 0.6941], ["O", 0.0211, 0.2284, 0.6937], ["O", 0.6659, 0.7275, 0.8039], ["O", 0.9093, 0.5426, 0.7623], ["O", 0.1338, 0.7191, 0.8304], ["Y", 0.0089, 0.1889, 0.8835], ["Al", 0.3324, 0.3757, 0.9029], ["Al", 0.5964, 0.4374, 0.8757], ["Y", 0.7943, 0.4791, 0.6673], ["O", 0.1921, 0.2014, 0.9139], ["O", 0.762, 0.6252, 0.6403], ["Al", 0.7031, 0.2546, 0.7207], ["Y", 0.0472, 0.5798, 0.7209], ["Y", 0.2048, 0.1909, 0.7186], ["O", 0.4898, 0.0308, 0.8274], ["O", 0.3847, 0.7578, 0.7982], ["O", 0.6657, 0.798, 0.9543], ["Al", 0.0101, 0.3599, 0.9494], ["O", 0.8556, 0.219, 0.9657], ["O", 0.6637, 0.3229, 0.8677], ["O", 0.6194, 0.328, 0.9588], ["O", 0.6238, 0.4696, 0.7849], ["O", 0.5206, 0.0043, 0.6356], ["O", 0.3889, 0.8428, 0.9101], ["Al", 0.7985, 0.9307, 0.6637], ["O", 0.4108, 0.3515, 0.7402], ["O", 0.3128, 0.1933, 0.9643], ["Al", 0.2602, 0.9216, 0.7534], ["Y", 0.5904, 0.9368, 0.715], ["O", 0.6351, 0.3137, 0.748], ["Al", 0.6205, 0.641, 0.6548], ["Al", 0.4907, 0.309, 0.7682], ["O", 0.3217, 0.1216, 0.6913], ["Al", 0.3803, 0.8525, 0.6504], ["O", 0.3444, 0.193, 0.637], ["Al", 0.9758, 0.8115, 0.9494], ["Al", 0.1499, 0.1594, 0.9489], ["Al", 0.2882, 0.3995, 0.848], ["Al", 0.772, 0.8565, 0.9207], ["O", 0.4889, 0.358, 0.917], ["O", 0.0183, 0.3826, 0.7466], ["O", 0.2093, 0.8216, 0.6405], ["O", 0.3775, 0.0512, 0.9268], ["O", 0.3651, 0.6984, 0.6365], ["Al", 0.3179, 0.5838, 0.8079], ["O", 0.9339, 0.5177, 0.8838], ["O", 0.8498, 0.0379, 0.9206], ["Y", 0.7541, 0.8053, 0.8491], ["O", 0.022, 0.9879, 0.9621], ["Y", 0.7024, 0.2195, 0.8305], ["Y", 0.0421, 0.4922, 0.8446], ["Al", 0.5808, 0.55, 0.8121], ["Al", 0.1042, 0.8282, 0.8536], ["Al", 0.4086, 0.2736, 0.6683], ["O", 0.0373, 0.5132, 0.9628], ["O", 0.5573, 0.8299, 0.847], ["O", 0.6862, 0.5786, 0.7291], ["Al", 0.4127, 0.0409, 0.6997], ["O", 0.6789, 0.9763, 0.795], ["O", 0.6635, 0.1486, 0.9087], ["Al", 0.6546, 0.493, 0.9401], ["O", 0.1992, 0.3963, 0.8833], ["O", 0.5938, 0.153, 0.6914], ["O", 0.395, 0.4795, 0.8121], ["O", 0.3334, 0.3608, 0.6888], ["O", 0.1258, 0.8018, 0.8919], ["Y", 0.3048, 0.5156, 0.6656], ["Al", 0.5116, 0.0092, 0.9233], ["O", 0.9063, 0.8081, 0.9162], ["O", 0.1468, 0.5419, 0.7953], ["Al", 0.3465, 0.0511, 0.8159]]}, "definitions": "The barrier for holes is the channel's valence edge less the insulator's, and that for electrons is the insulator's conduction edge less the channel's. By our own rule, the glass's valence edge passes over one filled level for every 20 anions, which in oxides usually puts it 0.2 to 0.7 eV under the highest, and with nitrogen can put it further. Its conduction edge passes over up to as many empty levels that are spread over fewer than ten atoms.", "run_times": ["r²SCAN and HSE06 on the channel's crystal (4 atoms): 11 s on 16 vCPUs (Intel Xeon).", "melt, quench and vibrations of the glass with PET-MAD, 6 runs (115 atoms): 1,023 to 2,769 s each on 4 vCPUs (AMD EPYC, Intel Xeon).", "r²SCAN relaxation of the glass in the DFT code, 6 runs (115 atoms): 111 to 410 s each on 16 vCPUs (AMD EPYC, Intel Xeon).", "levels of the glass in the DFT code, once with HSE06 and twice with dielectric-dependent PBE0, 6 runs (115 atoms): 162 to 197 s each on 16 vCPUs (AMD EPYC).", "melt and quench of the insulator on the channel with PET-MAD, 10 runs (302 atoms): 783 to 1,766 s each on 16 vCPUs (AMD EPYC, Intel Xeon).", "r²SCAN relaxation of the stack in the DFT code, 10 runs (392 atoms): 323 to 1,390 s each on 16 vCPUs (AMD EPYC, Intel Xeon)."]}